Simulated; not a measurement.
{"formula": "MnPt3", "space_group": "I4/mmm", "property": "magnetocrystalline anisotropy and orbital moments", "method": {"name": "r²SCAN with spin–orbit coupling, in the projected form, by second variation, summed by tetrahedra", "program": "dft", "known_error": "On 20 ferromagnetic metals in our tests, given their measured structures and orders, it had the measured easy direction for 16 and the anisotropy constant within a factor of two for 10, but another order can reverse its sign. r²SCAN has no unique form for spins that can tilt. On 60 random magnets with small cells, in the DFT code but with smearing, older PAW data and coarser k-meshes, the spin–orbit part in its multicollinear form, which we trust less, differed from the projected form's by a median of 21%, and had the other sign for 6. In the projected form, second variation came within 10% of self-consistent runs for 56 of the 58 of those that had both."}, "notes": ["With so heavy an element, second variation can be a third off a self-consistent result.", "The anisotropy is for 0 K, and includes the dipolar energy. We haven't tested the orbital moments against measurements.", "An element's sites are numbered as they come in the structure.", "The remaining notes are on the crystal's structure and ground state.", "r²SCAN can give a metal moments that are too large, or that the real one lacks, and can choose the wrong order."], "values": {"anisotropy_constant_MJ_per_m3": 7.02, "anisotropy_energy_meV_per_magnetic_atom": 2.6, "easy_axis": "c", "direction_is_clear_of_the_k_point_error": true, "orbital_moments_μB": {"spins along c": {"Mn": 0.029, "Pt1": 0.002}, "spins along a": {"Mn": 0.037, "Pt1": 0.036}}}, "structure": {"cell": {"a": 3.908, "c": 7.868}, "sites": [["Mn", "2a", 0, 0, 0], ["Pt", "2b", 0, 0, 0.5], ["Pt", "4d", 0, 0.5, 0.25]], "relaxed_in": "r²SCAN", "starting_structure": "a calculated one from the Alexandria database"}, "ground_state": {"method": "r²SCAN", "program": "dft", "energy_above_hull_meV_per_atom": 78, "magnetic_order": "antiferromagnetic"}, "notes_on_the_results": {"notes": ["In the calculated order, spins are parallel out to 3.91 Å, and opposed in all of the Mn–Mn pairs at 4.81 Å and in none at 5.53 Å. The real crystal's pattern can be another.", "Spin–orbit coupling is added to the collinear state by second variation. In r²SCAN the spin moments within atomic spheres are Mn ±4.03, Pt1 ±0.29 μB.", "The easy axis is c. Spins at right angles to it, along a, cost 2.63 meV per magnetic atom more, so K = 7.02 MJ/m³, to within about 0.34 from the k-points and how they are summed.", "In meV per magnetic atom, the energy along a less that along c is made of +2.50 from spin–orbit coupling in second variation with smearing, +0.25 from removing the smearing and −0.12 from the dipolar fields between the atoms (without a sample's shape). Half the change in each element's spin–orbit energy is Mn −0.05, Pt +2.59. That splits what two elements cause together equally between them, and would add up to the first part if second order were exact.", "Orbital moments are means over a site's atoms, projected on orthogonalised (Löwdin) atomic orbitals, in second variation, and positive where parallel to the atom's spin.", "The dipolar part is summed over the spin density of the run without spin–orbit coupling. It leaves out each atom's field on itself, taking an atom to be all the points that lie nearest to it.", "In its projected form, r²SCAN sees the spin density only along the direction that is being tested, so a tilt of the spins away from that direction has no exchange field.", "The finest k-mesh has 11,664 points. The directions' energies are summed on it by tetrahedra, which have no smearing but converge more slowly with the k-mesh. The density, the spin and orbital moments and the elements' shares have a Gaussian smearing of 0.1 eV. The PAW data and the cutoff, of 627 eV, are the defaults of the DFT code.", "The remaining notes are on the crystal's structure and ground state.", "The crystal lies 78 meV per atom above another structure of this formula, a measured one (COD 1523341) in space group Pm-3m."]}, "run_times": {"this_property": ["r²SCAN single point (8 atoms, 432 k-points, spin-polarised): 28 s on 4 vCPUs (Intel Xeon).", "NumPy and SciPy, dipolar sum over the spin density: 6 s on 4 vCPUs (Intel Xeon).", "r²SCAN single point with force-theorem magnetic anisotropy, continued from the converged state, 2 runs (8 atoms, 432 k-points, spin-polarised): 4.0 min (3,456-point k-mesh for the non-self-consistent bands) and 8.1 min (11,664-point k-mesh for the non-self-consistent bands) on 4 vCPUs (Intel Xeon).", "Together these used 51 vCPU-minutes."]}}